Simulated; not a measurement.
{"formula": "Zr2Fe3Co", "space_group": "P6_3/mmc", "property": "relaxed structure and formation energy", "method": {"name": "r²SCAN", "program": "dft", "known_error": "On magnetic metals in our tests, it missed measured formation enthalpies by 0.08 eV per atom and volumes by 2% on average. Its competing phases and elements may have used any of our builds. Put on one zero, their energies agreed within 0.13 meV per atom in nine of ten, but about one magnetic run in fifty ended in another state."}, "notes": ["A learned potential took the relaxation's first steps, and DFT finished it. No distortion of lower symmetry was looked for, except any that an order of spins or orbitals brings, so the crystal may be unstable against one.", "The hull is built from a list of measured and predicted phases of these elements, in the same method. Most of those were relaxed by a learned potential and then loosely by DFT, which in a few left the potential's cell as it was.", "In our tests the cohesive energies of 22 transition metals missed by 0.4 eV per atom on average, and a compound carries its elements' errors in proportion.", "The states at the Fermi level are averaged over about 0.1 eV.", "The formation energy is relative to ω-Zr (lower in r²SCAN than its usual form), ferromagnetic bcc Fe and ferromagnetic fcc Co (lower in r²SCAN than its usual form).", "r²SCAN puts the magnetic metals Cr, Fe and Co too low in energy beside many of their compounds, so one that has been made can seem unstable, most of all where that element is among its competing phases. In our tests, the formation energies of CoSb, Co₂P, Zr₂Co, HfCo₂, FeGe, FeSi and Cr₃Si lay about 0.1 to 0.2 eV per atom above measured ones, but those of Pt's alloys with Cr or Fe (CrPt₃, FePt, FePt₃ and Fe₃Pt) lay about as far below.", "r²SCAN can give a metal moments that are too large, or that the real one lacks, and can choose the wrong order."], "values": {"formation_energy_eV_per_atom": -0.211, "energy_above_hull_meV_per_atom": 17, "cohesive_energy_eV_per_atom": 5.23, "band_gap_eV": 0.0, "states_at_fermi_level_per_eV_per_atom": 0.69, "unenhanced_sommerfeld_coefficient_mJ_per_K2_per_mol_of_atoms": 1.62, "density_g_per_cm3": 7.63, "volume_Å3_per_atom": 14.84, "magnetic_order": "ferrimagnetic", "kind_of_order_is_decided_in_this_method": true, "net_moment_μB_per_formula_unit": 7.28, "dimensions_of_bonding": 3, "is_polar": false, "nearest_neighbours_Å": {"Fe–Co": 2.5, "Zr–Fe": 2.91}, "neighbours": {"Zr": "9 Fe (3 at 2.91 and 6 at 2.95 Å), 3 Co at 2.94 Å and 4 Zr (3 at 3.06 and 1 at 3.10 Å)", "Fe": "2 Co at 2.50 Å, 4 Fe at 2.51 Å and 6 Zr (2 at 2.91 and 4 at 2.95 Å) [icosahedron]", "Co": "6 Fe at 2.50 Å and 6 Zr at 2.94 Å [icosahedron]"}, "lowest_mixture_of_other_formulas": [{"formula": "ZrFe2", "space_group": "Fd-3m", "share_of_atoms": 0.667, "formation_energy_eV_per_atom": -0.199, "structure_is_from": "the Materials Project"}, {"formula": "ZrCo", "space_group": "Pm-3m", "share_of_atoms": 0.222, "formation_energy_eV_per_atom": -0.318, "structure_is_from": "the Materials Project"}, {"formula": "FeCo", "space_group": "Pm-3m", "share_of_atoms": 0.111, "formation_energy_eV_per_atom": -0.219, "structure_is_from": "the Materials Project"}], "energy_above_that_mixture_meV_per_atom": 17}, "structure": {"cell": {"a": 5.028, "c": 8.134}, "sites": [["Zr", "4f", "1/3", "2/3", 0.0595], ["Fe", "6h", 0.8333, 0.6666, 0.25], ["Co", "2a", 0, 0, 0]], "relaxed_in": "r²SCAN", "before_relaxation": {"source": "a calculated one from the Alexandria database", "space_group": "P6_3/mmc", "cell": {"a": 4.954, "c": 8.161}, "sites": [["Zr", "4f", "1/3", "2/3", 0.0617], ["Fe", "6h", 0.8325, 0.665, 0.25], ["Co", "2a", 0, 0, 0]]}}, "notes_on_the_results": {"notes": ["Another structure of this formula, one from Alexandria in space group R-3m, lies 7 meV per atom above the crystal."]}, "run_times": {"relaxation_and_ground_state": ["The learned potential PET-OMat, first guess at the structure, which DFT may not use (12 atoms): 10 s on 4 vCPUs (AMD EPYC).", "r²SCAN single point, 2 runs (12 atoms, spin-polarised): 23 s (75 k-points) and 39 s (245 k-points, light settings) on 4 vCPUs (Intel Xeon).", "r²SCAN relaxation, 3 runs (spin-polarised): from 28 s to 47 s (both of those: 12 atoms, 320 k-points, 6 steps) on 16 vCPUs (Intel Xeon), summing to 2.0 min.", "r²SCAN single point, 5 runs (12 atoms, light settings): from 13 s (245 k-points) to 40 s (245 k-points, spin-polarised) on 4 vCPUs (Intel Xeon), summing to 2.0 min.", "r²SCAN single point, 8 runs (spin-polarised): from 11 s to 5.9 min (both of those: 24 atoms, 120 k-points, light settings) on 16 vCPUs, summing to 9.7 min.", "r²SCAN single point with band energies (12 atoms, 600 k-points, bands at 125 k-points, spin-polarised): 46 s on 16 vCPUs (Intel Xeon).", "Together these used 3.5 vCPU-hours."]}}